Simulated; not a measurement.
{"formula": "Na3ErBr6", "space_group": "C2", "property": "band gap", "method": {"name": "HSE06, without phonons or spin–orbit coupling", "program": "our DFT code"}, "notes": ["Real 4f levels can lie within the gap, and absorb light below it.", "Coordinates of k are in the reciprocal axes of the conventional cell.", "The remaining notes are on the crystal's structure and ground state.", "Er is calculated as trivalent, with its 4f electrons held in the core, so their moment and levels are left out. Its PAW file is pslibrary's, regenerated with an added f projector that was set by agreement with VASP."], "caution": "The crystal's structure or ground state is in some doubt; see the notes after the results.", "structure": {"cell": {"a": 7.211, "b": 12.362, "c": 7.108, "beta": 110.34}, "sites": [["Na", "2a", 0, 0, 0], ["Na", "2a", 0, 0.3315, 0], ["Na", "2b", 0, 0.4927, 0.5], ["Er", "2a", 0, 0.6681, 0], ["Br", "4c", 0.2368, 0.5089, 0.2415], ["Br", "4c", 0.233, 0.6648, 0.7621], ["Br", "4c", 0.2418, 0.8261, 0.2394]], "relaxed_in": "r²SCAN+rVV10", "starting_structure": "a guess, made by putting other elements into another crystal's structure, and relaxing or resizing it with learned potentials"}, "values": {"band_gap_eV": 5.76, "gap_type": "indirect", "valence_top_at": "Γ", "conduction_bottom_at": "zone-boundary point k = (0, 1, 0)", "least_direct_gap_eV": 5.81, "least_direct_gap_at": "zone-boundary point k = (0, 1, 0)"}, "ground_state": {"method": "r²SCAN+rVV10", "program": "our DFT code", "energy_above_hull_meV_per_atom": 3, "band_gap_eV": 5.02, "magnetic_order_without_4f_moments": "none"}, "notes_on_the_results": {"notes": ["The remaining notes are on the crystal's structure and ground state.", "Only estimates put some other structures of this formula higher, so one may still be lower. They rest partly on a stored DFT result in VASP's r²SCAN, shifted by a fit to the scale of our DFT code's r²SCAN+rVV10, and partly on a structure that a learned potential relaxed, and DFT didn't."], "on_the_method": {"known_error": "In our tests on ten ionic halides to which it gave 4 to 6 eV, HSE06 was 1.1 to 2.6 eV narrower than the measured band gap."}}, "run_times": {"this_property": ["Our DFT code, HSE06 single point with band energies (10 atoms, 3×3×3 k-mesh, bands at 7 k-points): 78 s on 16 vCPUs (Intel Xeon)."]}}